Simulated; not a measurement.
{"formula": "Ag2S2O7", "space_group": "C2/m", "property": "orbital make-up of the electronic states", "method": {"name": "r²SCAN, with Löwdin's projections of the states", "program": "our DFT code", "known_error": "In our tests on 61 crystals, our DFT code and VASP agreed within 0.05 eV on a centre and 1 point on a share nine times in ten, but another choice of orbitals often changes a share by 10 to 60% of itself, and typically moves a centre by 0.1 eV, or by 0.3 for an early metal's d and 0.7 for a metal's p."}, "notes": ["Our DFT code projects the states on free atoms' orbitals, made orthogonal by Löwdin's method, and our own script averages over energy, so counts and shares are approximate.", "A shell's centre is the mean energy of the middle 80% of its filled states, over all its element's atoms, and its marks are the means around their 10% and 90% points. Its count includes its share of the bonds, so a formally empty shell has one too.", "What a shell has below the lowest energy that is counted, as in the 2s bands of N, O and F, is left out, so its count can be short.", "Energies are from the valence-band top, and states are counted down to −12 eV. A shell may have gaps between its marks, so its centre is a mean and needn't be a level. Weight in a distant band can pull a mark far out, and the centre too.", "The shares of the highest filled and the lowest empty state are means over any states that are degenerate with them. Those within 0.3 eV can differ, since a flatter band nearby can outweigh that state.", "The remaining notes are on the crystal's structure and ground state.", "r²SCAN puts Cu's and Ag's filled d levels too high, so such a compound's gap is typically 0.8 to 1.5 eV too narrow, and can close."], "caution": "Some of these results are doubtful; see the notes after them.", "structure": {"cell": {"a": 7.019, "b": 9.334, "c": 4.738, "beta": 100.05}, "sites": [["Ag", "4g", 0, 0.3024, 0], ["S", "4i", 0.213, 0, 0.4194], ["O", "2c", 0, 0, 0.5], ["O", "4i", 0.3428, 0, 0.6938], ["O", "8j", 0.221, 0.1308, 0.256]], "relaxed_in": "r²SCAN", "starting_structure": "a calculated one from the Alexandria database"}, "values": {"filled_shells": {"Ag 4d": {"electrons_per_atom": 9.9, "centre_eV": -1.18, "lower_mark_eV": -2.7, "upper_mark_eV": -0.5}, "S 3p": {"electrons_per_atom": 1.1, "centre_eV": -7.02, "lower_mark_eV": -8.7, "upper_mark_eV": -3.9}, "O 2p": {"electrons_per_atom": 4.8, "centre_eV": -4.37, "lower_mark_eV": -8.0, "upper_mark_eV": -1.7}}, "shares_within_0.3_eV_of_the_valence_band_top_percent": {"Ag 4d": 67, "O 2p": 30, "the rest": 2}, "shares_within_0.3_eV_of_the_conduction_band_bottom_percent": {"O 2p": 4, "S 3p": 1, "the rest": 95}, "shares_of_the_highest_filled_state_percent": {"Ag 4d": 63, "O 2p": 35, "the rest": 1}, "shares_of_the_lowest_empty_state_percent": {"O 2p": 2, "S 3p": 1, "the rest": 97}}, "ground_state": {"method": "r²SCAN", "program": "our DFT code", "energy_above_hull_meV_per_atom": 60, "magnetic_order": "none"}, "notes_on_the_results": {"notes": ["The rest of the states lies in shells that aren't named, such as most elements' outer s, or in no orbital, as between the atoms. At the conduction-band bottom it is so large that the named shells are a poor description. Most metals' empty p shells aren't projected on, so their neighbours' counts and shares take in part of that weight.", "The remaining notes are on the crystal's structure and ground state.", "The crystal lies 60 meV per atom above another structure of this formula, one from the Materials Project in space group P-1."]}, "run_times": {"this_property": ["Our DFT code, r²SCAN single point with density of states (11 atoms, 150 k-points, 1,200-point k-mesh for the density of states): 13 s on 16 vCPUs (AMD EPYC)."]}}